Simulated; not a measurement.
{"formula": "Hf3Au4Sn4", "space_group": "I-42m", "property": "spin–orbit splittings at the band edges", "method": {"name": "r²SCAN with spin–orbit coupling", "program": "dft", "known_error": "In our tests on 11 semiconductors with no atom heavier than tellurium, r²SCAN's split-off energies were typically 5% under the measured ones (in Carrier and Wei, arXiv:cond-mat/0403409), while its gaps are usually too narrow, and its spin splittings have had only one test against measurement (Sakano et al., arXiv:1205.3005)."}, "notes": ["The bands, and so the gap, were made self-consistent with spin–orbit coupling, with no atom moved.", "Coordinates of k are in the reciprocal axes of the conventional cell.", "The remaining notes are on the crystal's structure and ground state.", "In an intermetallic compound, boride, carbide or silicide of a transition metal, the gap in r²SCAN can be too wide as well as too narrow."], "values": {"r²SCAN_gap_without_the_coupling_eV": 0.48, "r²SCAN_gap_with_the_coupling_eV": 0.49, "valence_top_at": "near k = (0.49, 0.49, 0.02)", "conduction_bottom_at": "near k = (0.02, 0.02, 1)", "valence_spin_splitting_meV": 8, "valence_spin_splitting_coefficient_α_eV_Å": 0.36, "conduction_spin_splitting_meV": 11, "conduction_spin_splitting_coefficient_α_eV_Å": 0.19}, "structure": {"cell": {"a": 6.422, "c": 12.789}, "sites": [["Hf", "2a", 0, 0, 0], ["Hf", "4d", 0, 0.5, 0.25], ["Au", "8i", 0.2374, 0.2374, 0.1283], ["Sn", "4c", 0, 0.5, 0], ["Sn", "4e", 0, 0, 0.2666]], "relaxed_in": "r²SCAN", "starting_structure": "a calculated one from the Open Quantum Materials Database"}, "ground_state": {"method": "r²SCAN", "program": "dft", "energy_above_hull_meV_per_atom": 0, "magnetic_order": "none"}, "notes_on_the_results": {"notes": ["Without the coupling, neither edge is a threefold level that lies clear of the other bands, so no split-off energy is given.", "Spins at the valence edge: the band's two branches lie 8.0 meV apart. The edge lies 0.014 Å⁻¹ from the zone-boundary point k = (0.5, 0.5, 0), where time reversal makes them meet, and 1.8 meV higher than the band there. Near that point they part by 2αk, with a linear coefficient α of 0.36 eV Å along [1 1 0], 0.26 along [1 −1 0], and next to nothing at right angles to both. The spins turn the opposite way to k as k goes round the point, in Dresselhaus's pattern. Their component along any one axis makes up at most 65% of their squared length, with each direction of k weighted by its splitting squared. The points that are equivalent to it, or nearly, have other axes, and over them all the share is 50%. Rashba's pattern makes up 2% of the spins' squared length, with the same weights.", "Spins at the conduction edge: the band's two branches lie 11 meV apart. The edge lies 0.029 Å⁻¹ from the zone-boundary point k = (0, 0, 1), where time reversal makes them meet, and 3.0 meV lower than the band there. Near that point they part by 2αk, with a linear coefficient α of 0.19 eV Å across [0 0 1] and next to nothing along it. The two branches carry next to no spin."]}, "run_times": {"this_property": ["r²SCAN+SOC single point with band energies (11 atoms, 75 k-points, with a search for the band edges over many further k-points): 52 s on 16 vCPUs (AMD EPYC)."]}}